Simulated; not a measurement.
{"formula": "Li4Mn3O7", "space_group": "P-1", "property": "orbital make-up of the electronic states", "method": {"name": "r²SCAN+U (U = 1.7 eV on Mn), with Löwdin's projections of the states", "program": "our DFT code", "known_error": "In our tests on eleven compounds of Cr to Ni, VASP's U, which acts on other orbitals than our DFT code's, gave the d states 1 to 9 points more of the valence edge, in one made the lowest empty state another band's, and moved the d states' centre up by up to 0.4 eV and the anion's p down by up to 0.6 in the five where those were compared, while another choice of orbitals often changes a share by 10 to 60% of itself."}, "notes": ["Our DFT code projects the states on free atoms' orbitals, made orthogonal by Löwdin's method, and our own script averages over energy, so counts and shares are approximate.", "A shell's centre is the mean energy of the middle 80% of its filled states, over all its element's atoms, and its marks are the means around their 10% and 90% points. Its count includes its share of the bonds, so a formally empty shell has one too.", "What a shell has below the lowest energy that is counted, as in the 2s bands of N, O and F, is left out, so its count can be short.", "Energies are from the valence-band top, and states are counted down to −12 eV. A shell may have gaps between its marks, so its centre is a mean and needn't be a level. Weight in a distant band can pull a mark far out, and the centre too.", "The U lowers the filled states of the shell that it acts on and raises the empty ones, so these figures depend on its size.", "The shares of the highest filled and the lowest empty state are means over any states that are degenerate with them. Those within 0.3 eV can differ, since a flatter band nearby can outweigh that state.", "The rest of the states lies in shells that aren't named, such as most elements' outer s, or in no orbital, as between the atoms. Most metals' empty p shells aren't projected on, so their neighbours' counts and shares take in part of that weight.", "The remaining notes are on the crystal's structure and ground state.", "In our tests on oxides, the gap in r²SCAN with a U missed measured ones by 0.5 eV on average, and was about as often too wide as too narrow.", "r²SCAN+U can choose the wrong magnetic order, or give one to a crystal that really has none."], "caution": "The crystal's structure or ground state is in some doubt; see the notes after the results.", "values": {"filled_shells": {"Mn 3d": {"electrons_per_atom": 4.9, "centre_eV": -3.96, "lower_mark_eV": -6.2, "upper_mark_eV": -1.2}, "O 2p": {"electrons_per_atom": 5.1, "centre_eV": -3.42, "lower_mark_eV": -5.7, "upper_mark_eV": -1.4}}, "shares_within_0.3_eV_of_the_valence_band_top_percent": {"O 2p": 53, "Mn 3d": 43, "the rest": 4}, "shares_within_0.3_eV_of_the_conduction_band_bottom_percent": {"Mn 3d": 55, "O 2p": 35, "the rest": 11}, "shares_of_the_highest_filled_state_percent": {"O 2p": 57, "Mn 3d": 40, "the rest": 3}, "shares_of_the_lowest_empty_state_percent": {"Mn 3d": 57, "O 2p": 31, "the rest": 12}, "other_spins_edge_below_the_valence_band_top_eV": 0.0, "other_spins_edge_above_the_conduction_band_bottom_eV": 0.57, "top_and_bottom_have_opposite_spins": false}, "structure": {"cell": {"a": 5.01, "b": 5.276, "c": 9.926, "alpha": 102.6, "beta": 101.4, "gamma": 95.51}, "sites": [["Li", "1a", 0, 0, 0], ["Li", "1b", 0, 0, 0.5], ["Li", "2i", 0.1368, 0.5715, 0.1436], ["Li", "2i", 0.2976, 0.1671, 0.2866], ["Li", "2i", 0.4039, 0.7058, 0.4334], ["Mn", "2i", 0.1432, 0.5697, 0.642], ["Mn", "2i", 0.285, 0.1409, 0.782], ["Mn", "2i", 0.4269, 0.7136, 0.9285], ["O", "2i", 0.027, 0.7459, 0.3218], ["O", "2i", 0.0827, 0.7671, 0.8168], ["O", "2i", 0.1968, 0.3795, 0.4663], ["O", "2i", 0.2312, 0.3388, 0.9625], ["O", "2i", 0.3302, 0.8937, 0.6186], ["O", "2i", 0.3691, 0.911, 0.1049], ["O", "2i", 0.4848, 0.5151, 0.7496]], "relaxed_in": "r²SCAN+U (U = 1.7 eV on Mn)", "starting_structure": "a calculated one from the Alexandria database"}, "ground_state": {"method": "r²SCAN+U", "program": "our DFT code", "energy_above_hull_meV_per_atom": 30, "magnetic_order": "ferrimagnetic", "kind_of_order_is_decided_in_this_method": false}, "notes_on_the_results": {"notes": ["The remaining notes are on the crystal's structure and ground state.", "The magnetic order is undecided, since the lowest states are too close to rank with confidence.", "The gap depends on the order: in r²SCAN+U and on the same k-points, another state, with opposed spins and no net moment, has a gap that is 0.19 eV wider.", "The electrons with a U may settle in several states, and this is the lowest that a search found in this cell."]}, "run_times": {"this_property": ["Our DFT code, r²SCAN+U single point with density of states (28 atoms, 75 k-points, 792-point k-mesh for the density of states, spin-polarised): 4.6 min on 16 vCPUs (Intel Xeon)."]}}